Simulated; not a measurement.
{"formula": "MnSiO3", "space_group": "C2/c", "property": "relaxed structure and ground state", "method": {"name": "PBE+D3", "program": "dft", "in_general": "The crystal is relaxed with density functional theory in a plane-wave PAW code, using PBE+D3, with spin. That is PBE, a GGA functional, with the D3(BJ) correction for dispersion forces. DFT starts from a learned potential's guess (PET-MAD or PET-OMat) where that lies near the starting structure, and from the starting structure too where the guess goes far. A few collinear magnetic orders are tried wherever a moment survives, and the relaxation keeps the starting symmetry unless such an order lowers it. All this is at 0 K, for perfectly ordered crystals, without zero-point energy, spin–orbit coupling or a Hubbard U."}, "caution": "Some of these results are doubtful; see the notes after them.", "structure": {"cell": {"a": 9.901, "b": 9.363, "c": 5.31, "beta": 109.41}, "sites": [["Mn", "4e", 0, 0.1109, 0.25], ["Mn", "4e", 0, 0.7565, 0.25], ["Si", "8f", 0.1992, 0.4168, 0.2364], ["O", "8f", 0.1253, 0.0841, 0.655], ["O", "8f", 0.1255, 0.2636, 0.1316], ["O", "8f", 0.1446, 0.4707, 0.4821]], "relaxed_in": "PBE+D3", "starting_structure": "a measured one from the Crystallography Open Database", "before_relaxation": {"space_group": "P2_1/c", "cell": {"a": 9.627, "b": 9.179, "c": 5.298, "beta": 103.29}, "sites": [["Mn", "4e", 0.2465, 0.0181, 0.4757], ["Mn", "4e", 0.249, 0.6507, 0.4809], ["Si", "4e", 0.0498, 0.1646, 0.805], ["Si", "4e", 0.4569, 0.1615, 0.2431], ["O", "4e", 0.1017, 0.2106, 0.1166], ["O", "4e", 0.1226, 0.659, 0.768], ["O", "4e", 0.1294, 0.0185, 0.7544], ["O", "4e", 0.3709, 0.6587, 0.1921], ["O", "4e", 0.3794, 0.0058, 0.2156], ["O", "4e", 0.3976, 0.2367, 0.4846]]}}, "values": {"volume_Å3_per_atom": 11.61, "density_g_per_cm3": 3.75, "formation_energy_eV_per_atom": -2.268, "band_gap_eV": 1.91, "least_direct_gap_eV": 1.91, "magnetic_order": "antiferromagnetic", "net_spin_moment_μB_per_formula_unit": 0.0, "largest_atomic_spin_moment_μB": 4.06}, "measured": ["The calculation began from the structure of COD 1544671 (Tokonami et al., Mineralogical Journal 9, 424, 1979)."], "notes_on_the_results": {"notes": ["Relaxed MnSiO₃: space group C2/c, 20 atoms in the primitive cell, 11.61 Å³ per atom, 3.75 g/cm³", "The crystal began in space group P2_1/c with 40 atoms in the primitive cell, and ended within 0.03 Å of this higher symmetry.", "Neighbours: Mn1 has 6 O (2 at 2.11, 2 at 2.12 and 2 at 2.35 Å) [MnO₆ octahedron, uneven bonds, angles 78 to 100°]. Mn2 has 4 O (2 at 2.00 and 2 at 2.11 Å) [MnO₄, with angles of 90, 92, 95 and 169°]. Si has 4 O (1 at 1.62, 1 at 1.64 and 2 at 1.65 Å) [SiO₄ tetrahedron, angles 107 to 115°]. O1 has 1 Si at 1.64 Å and 3 Mn (2 at 2.11 and 1 at 2.35 Å). O2 has 1 Si at 1.62 Å and 2 Mn at 2.00 and 2.12 Å. O3 has 2 Si at 1.65 Å (137° apart). The shortest Mn–Mn distance is 2.93 Å, Si–Si 3.08 Å and Mn–Si 3.13 Å.", "DFT ends in this structure both from the starting structure and from a learned potential's guess.", "Formation energy: −2.268 eV per atom, from antiferromagnetic γ-Mn (space group I4/mmm, not its usual form), Si (space group Fd-3m) and O₂ molecules.", "D3's coefficients for Mn aren't steady in this crystal. As its lengths go from 85% to 102%, their change moves D3's energy by 76 meV per atom, by the program s-dftd3. In our tests of HSE06+D3, crystals in which it moved by over 8 meV per atom typically came out 2% larger in volume than in r²SCAN+rVV10, and others 3% smaller. So this cell and its energy may be false.", "Magnetism: antiferromagnetic, with no net moment. Spins are opposed in all of the Mn1–Mn2 pairs at 2.93 Å and in all at 3.32 Å. The moments within atomic spheres, whose radii are about 0.4 of each atom's shortest bond and so grow with it, are Mn2 ±3.87, Mn1 ±4.06 μB.", "This is the lowest state found from 62 collinear starts. On the structure relaxed from parallel spins, rougher runs with fewer k-points give the states these energies in meV per Mn, by the share of pairs that are opposed: this order (all of Mn1–Mn2 at 3.05 Å, none of Mn1–Mn1 at 3.28 Å, all of Mn2–Mn2 at 4.79 Å and none at 5.21 Å), −49; all of Mn1–Mn2 at 3.05 Å, none of Mn1–Mn1 at 3.28 Å, half of Mn2–Mn2 at 4.79 Å and none at 5.21 Å, −49; all of Mn1–Mn2 at 3.05 Å, none of Mn1–Mn1 at 3.28 Å, half of Mn2–Mn2 at 4.79 Å and all at 5.21 Å, −49; parallel, 0. With each relaxed and with the full k-points, this state lies 67 meV per Mn below parallel spins. The list leaves out further states, from −49 up.", "Band gap (PBE+D3): 1.91 eV, direct. That is in the zone of the magnetic cell, which is twice as large as the crystal's primitive cell and folds its bands."], "on_the_method": {"caveats": ["D3's coefficients for Mn aren't steady in this crystal. As its lengths go from 85% to 102%, their change moves D3's energy by 76 meV per atom, by the program s-dftd3. In our tests of HSE06+D3, crystals in which it moved by over 8 meV per atom typically came out 2% larger in volume than in r²SCAN+rVV10, and others 3% smaller. So this cell and its energy may be false.", "D3's coefficients change steeply with this crystal's size, which may have given it a false cell, energy, modulus or magnetic order."]}}, "run_times": {"this_calculation": ["The learned potential PET-OMat, first guess at the structure, which DFT may not use (40 atoms): 13 s on 4 vCPUs (Intel Xeon).", "PBE+D3 single point, 14 runs (40 atoms, spin-polarised): from 14 s (16 k-points, light settings) to 24 s (20 k-points) on 4 vCPUs (AMD EPYC), summing to 4.1 min.", "PBE+D3 single point, 52 runs (spin-polarised): from 6 s to 41 s (both of those: 40 atoms, 16 k-points, light settings) on 16 vCPUs, summing to 11 min.", "PBE+D3 relaxation, 12 runs (40 atoms, spin-polarised): from 11 s (16 k-points, 6 steps) to 52 s (84 k-points, 2 steps) on 16 vCPUs, summing to 6.1 min.", "PBE+D3 single point with band energies, 2 runs (40 atoms, 84 k-points, spin-polarised): 37 s (bands at 14 k-points) and 1.9 min (bands at 81 k-points) on 16 vCPUs.", "s-dftd3, D3 dispersion energies at several volumes (40 atoms): 1 s on 4 vCPUs (AMD EPYC).", "Together these used 5.6 vCPU-hours."]}}